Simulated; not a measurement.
{"formula": "Na5Al3F14", "space_group": "P4/mnc", "property": "infrared spectrum", "method": {"name": "r²SCAN, from the harmonic vibrations at Γ and the Born charges", "program": "dft", "known_error": "In our tests of r²SCAN on 200 measured infrared and Raman lines of 41 crystals, half of the frequencies were within 1.6% and nine in ten within 7%, soft ones worst, but no intensity was compared with a measurement."}, "notes": ["By symmetry, the optical modes are 7A1g + 7B1g + 6B2g + 13Eg, seen in Raman spectra alone; 9A2u + 22Eu, seen in infrared spectra alone; and 9A1u + 8A2g + 7B1u + 6B2u, seen in neither.", "Only a few kinds of bond are examined in naming a mode's motion, so it may also stretch others.", "The lines are at their harmonic, transverse frequencies, and a negative one is imaginary. Stability away from Γ wasn't calculated. Intensities are areas, averaged over directions and for a mole of the formula as it's written. A relative one has the largest as 100, and is null where symmetry forbids the line. Brackets give the direction of the field that is absorbed. Only the main shares of the kinetic energy are given.", "The remaining notes are on the crystal's structure and ground state.", "The gap of a halide in r²SCAN is typically 25 to 35% too narrow, by our tests."], "caution": "Some of these results are doubtful; see the notes after them.", "structure": {"cell": {"a": 6.952, "c": 10.375}, "sites": [["Na", "2a", 0, 0, 0], ["Na", "8g", 0.2199, 0.7199, 0.25], ["Al", "2b", 0, 0, 0.5], ["Al", "4c", 0, 0.5, 0], ["F", "4e", 0, 0, 0.3272], ["F", "8h", 0.2522, 0.5735, 0], ["F", "16i", 0.0413, 0.3197, 0.1207]], "relaxed_in": "r²SCAN", "starting_structure": "a measured one from the Crystallography Open Database"}, "values": {"infrared_active_lines": 31, "strongest_line_cm-1": null, "as_calculated_for_the_unstable_structure": {"strongest_line_cm-1": 609, "its_intensity_km_per_mol": 1163, "total_intensity_km_per_mol": 5451, "highest_polar_longitudinal_frequency_cm-1": 731, "lines": [{"frequency_cm-1": -31, "symmetry": "Eg", "relative_intensity": null, "raman_active": true, "kinetic_energy": "F 85%, Na 15%"}, {"frequency_cm-1": 33, "symmetry": "B1u", "relative_intensity": null, "raman_active": false, "kinetic_energy": "Na 98%"}, {"frequency_cm-1": 44, "symmetry": "Eg", "relative_intensity": null, "raman_active": true, "kinetic_energy": "F 88%"}, {"frequency_cm-1": 45, "symmetry": "B1g", "relative_intensity": null, "raman_active": true, "kinetic_energy": "Na 100%"}, {"frequency_cm-1": 74, "symmetry": "Eu (⊥ c)", "relative_intensity": 17, "raman_active": false, "kinetic_energy": "Na 78%, F 18%"}, {"frequency_cm-1": 78, "symmetry": "Eg", "relative_intensity": null, "raman_active": true, "kinetic_energy": "F 59%, Na 41%"}, {"frequency_cm-1": 89, "symmetry": "A2u (∥ c)", "relative_intensity": 0, "raman_active": false, "kinetic_energy": "Na 95%"}, {"frequency_cm-1": 92, "symmetry": "Eu (⊥ c)", "relative_intensity": 6, "raman_active": false, "kinetic_energy": "F 62%, Al 20%, Na 19%"}, {"frequency_cm-1": 93, "symmetry": "A1u", "relative_intensity": null, "raman_active": false, "kinetic_energy": "Na 55%, F 37%"}, {"frequency_cm-1": 93, "symmetry": "Eg", "relative_intensity": null, "raman_active": true, "kinetic_energy": "F 58%, Na 42%"}, {"frequency_cm-1": 102, "symmetry": "Eu (⊥ c)", "relative_intensity": 17, "raman_active": false, "kinetic_energy": "Na 82%, F 16%"}, {"frequency_cm-1": 106, "symmetry": "Eg", "relative_intensity": null, "raman_active": true, "kinetic_energy": "F 95%"}, {"frequency_cm-1": 108, "symmetry": "Eu (⊥ c)", "relative_intensity": 0, "raman_active": false, "kinetic_energy": "Na 88%"}, {"frequency_cm-1": 126, "symmetry": "Eu (⊥ c)", "relative_intensity": 0, "raman_active": false, "kinetic_energy": "F 74%, Al 19%"}, {"frequency_cm-1": 129, "symmetry": "A2u (∥ c)", "relative_intensity": 24, "raman_active": false, "kinetic_energy": "Na 72%, F 27%"}, {"frequency_cm-1": 131, "symmetry": "A1g", "relative_intensity": null, "raman_active": true, "kinetic_energy": "Na 50%, F 50%"}, {"frequency_cm-1": 133, "symmetry": "A1u", "relative_intensity": null, "raman_active": false, "kinetic_energy": "Na 56%, F 35%"}, {"frequency_cm-1": 135, "symmetry": "Eu (⊥ c)", "relative_intensity": 2, "raman_active": false, "kinetic_energy": "F 64%, Al 21%"}, {"frequency_cm-1": 137, "symmetry": "B2u", "relative_intensity": null, "raman_active": false, "kinetic_energy": "F 57%, Al 24%, Na 19%"}, {"frequency_cm-1": 139, "symmetry": "B1u", "relative_intensity": null, "raman_active": false, "kinetic_energy": "F 83%"}, {"frequency_cm-1": 145, "symmetry": "A1u", "relative_intensity": null, "raman_active": false, "kinetic_energy": "Na 52%, F 38%"}, {"frequency_cm-1": 156, "symmetry": "B1g", "relative_intensity": null, "raman_active": true, "kinetic_energy": "Na 54%, F 46%"}, {"frequency_cm-1": 161, "symmetry": "A2u (∥ c)", "relative_intensity": 2, "raman_active": false, "kinetic_energy": "F 65%, Na 21%"}, {"frequency_cm-1": 161, "symmetry": "B1u", "relative_intensity": null, "raman_active": false, "kinetic_energy": "Na 63%, F 37%"}, {"frequency_cm-1": 167, "symmetry": "A2g", "relative_intensity": null, "raman_active": false, "kinetic_energy": "Na 73%, F 27%"}, {"frequency_cm-1": 183, "symmetry": "Eg", "relative_intensity": null, "raman_active": true, "kinetic_energy": "Na 57%, F 43%"}, {"frequency_cm-1": 189, "symmetry": "Eu (⊥ c)", "relative_intensity": 0, "raman_active": false, "kinetic_energy": "F 51%, Na 42%"}, {"frequency_cm-1": 192, "symmetry": "A2g", "relative_intensity": null, "raman_active": false, "kinetic_energy": "F 74%, Na 26%"}, {"frequency_cm-1": 201, "symmetry": "A1u", "relative_intensity": null, "raman_active": false, "kinetic_energy": "F 80%, Al 17%"}, {"frequency_cm-1": 217, "symmetry": "Eu (⊥ c)", "relative_intensity": 10, "raman_active": false, "kinetic_energy": "Na 73%, F 23%"}, {"frequency_cm-1": 218, "symmetry": "B1u", "relative_intensity": null, "raman_active": false, "kinetic_energy": "F 95%"}, {"frequency_cm-1": 223, "symmetry": "A1g", "relative_intensity": null, "raman_active": true, "kinetic_energy": "F 65%, Na 35%"}, {"frequency_cm-1": 224, "symmetry": "B2u", "relative_intensity": null, "raman_active": false, "kinetic_energy": "F 94%"}, {"frequency_cm-1": 227, "symmetry": "B2g", "relative_intensity": null, "raman_active": true, "kinetic_energy": "F 96%"}, {"frequency_cm-1": 229, "symmetry": "Eu (⊥ c)", "relative_intensity": 0, "raman_active": false, "kinetic_energy": "F 81%"}, {"frequency_cm-1": 237, "symmetry": "B2u", "relative_intensity": null, "raman_active": false, "kinetic_energy": "F 61%, Na 39%"}, {"frequency_cm-1": 240, "symmetry": "Eg", "relative_intensity": null, "raman_active": true, "kinetic_energy": "Na 92%"}, {"frequency_cm-1": 241, "symmetry": "A2g", "relative_intensity": null, "raman_active": false, "kinetic_energy": "Na 81%, F 19%"}, {"frequency_cm-1": 242, "symmetry": "Eu (⊥ c)", "relative_intensity": 1, "raman_active": false, "kinetic_energy": "F 59%, Na 31%"}, {"frequency_cm-1": 243, "symmetry": "A2u (∥ c)", "relative_intensity": 0, "raman_active": false, "kinetic_energy": "F 96%"}, {"frequency_cm-1": 249, "symmetry": "Eg", "relative_intensity": null, "raman_active": true, "kinetic_energy": "F 99%"}, {"frequency_cm-1": 260, "symmetry": "B2g", "relative_intensity": null, "raman_active": true, "kinetic_energy": "Na 91%"}, {"frequency_cm-1": 262, "symmetry": "B1g", "relative_intensity": null, "raman_active": true, "kinetic_energy": "F 59%, Na 41%"}, {"frequency_cm-1": 264, "symmetry": "A2u (∥ c)", "relative_intensity": 18, "raman_active": false, "kinetic_energy": "Na 70%, F 29%"}, {"frequency_cm-1": 269, "symmetry": "B2u", "relative_intensity": null, "raman_active": false, "kinetic_energy": "F 76%, Na 24%"}, {"frequency_cm-1": 277, "symmetry": "Eg", "relative_intensity": null, "raman_active": true, "kinetic_energy": "F 69%, Na 31%"}, {"frequency_cm-1": 282, "symmetry": "A1u", "relative_intensity": null, "raman_active": false, "kinetic_energy": "F 68%, Na 31%"}, {"frequency_cm-1": 285, "symmetry": "B1u", "relative_intensity": null, "raman_active": false, "kinetic_energy": "F 66%, Na 33%"}, {"frequency_cm-1": 290, "symmetry": "Eu (⊥ c)", "relative_intensity": 6, "raman_active": false, "kinetic_energy": "F 84%"}, {"frequency_cm-1": 299, "symmetry": "Eu (⊥ c)", "relative_intensity": 3, "raman_active": false, "kinetic_energy": "F 79%"}, {"frequency_cm-1": 304, "symmetry": "A2g", "relative_intensity": null, "raman_active": false, "kinetic_energy": "F 100%"}, {"frequency_cm-1": 314, "symmetry": "B1g", "relative_intensity": null, "raman_active": true, "kinetic_energy": "F 96%"}, {"frequency_cm-1": 320, "symmetry": "A1g", "relative_intensity": null, "raman_active": true, "kinetic_energy": "F 86%"}, {"frequency_cm-1": 324, "symmetry": "A2u (∥ c)", "relative_intensity": 0, "raman_active": false, "kinetic_energy": "F 65%, Al 29%"}, {"frequency_cm-1": 325, "symmetry": "A1u", "relative_intensity": null, "raman_active": false, "kinetic_energy": "F 74%, Al 24%"}, {"frequency_cm-1": 333, "symmetry": "B2g", "relative_intensity": null, "raman_active": true, "kinetic_energy": "F 98%"}, {"frequency_cm-1": 346, "symmetry": "A1g", "relative_intensity": null, "raman_active": true, "kinetic_energy": "F 100%"}, {"frequency_cm-1": 347, "symmetry": "A2g", "relative_intensity": null, "raman_active": false, "kinetic_energy": "F 87%"}, {"frequency_cm-1": 348, "symmetry": "Eg", "relative_intensity": null, "raman_active": true, "kinetic_energy": "F 99%"}, {"frequency_cm-1": 348, "symmetry": "Eu (⊥ c)", "relative_intensity": 3, "raman_active": false, "kinetic_energy": "F 61%, Al 39%"}, {"frequency_cm-1": 352, "symmetry": "Eu (⊥ c)", "relative_intensity": 83, "raman_active": false, "kinetic_energy": "F 61%, Al 35%"}, {"frequency_cm-1": 357, "symmetry": "Eg", "relative_intensity": null, "raman_active": true, "kinetic_energy": "F 99%"}, {"frequency_cm-1": 368, "symmetry": "B1u", "relative_intensity": null, "raman_active": false, "kinetic_energy": "F 76%, Al 23%"}, {"frequency_cm-1": 388, "symmetry": "B1g", "relative_intensity": null, "raman_active": true, "kinetic_energy": "F 99%"}, {"frequency_cm-1": 389, "symmetry": "B2g", "relative_intensity": null, "raman_active": true, "kinetic_energy": "F 100%"}, {"frequency_cm-1": 393, "symmetry": "Eu (⊥ c)", "relative_intensity": 5, "raman_active": false, "kinetic_energy": "F 70%, Al 28%"}, {"frequency_cm-1": 397, "symmetry": "B2u", "relative_intensity": null, "raman_active": false, "kinetic_energy": "F 73%"}, {"frequency_cm-1": 403, "symmetry": "A2u (∥ c)", "relative_intensity": 2, "raman_active": false, "kinetic_energy": "F 77%, Al 17%"}, {"frequency_cm-1": 405, "symmetry": "Eu (⊥ c)", "relative_intensity": 8, "raman_active": false, "kinetic_energy": "F 65%, Al 25%"}, {"frequency_cm-1": 407, "symmetry": "A1u", "relative_intensity": null, "raman_active": false, "kinetic_energy": "F 89%"}, {"frequency_cm-1": 416, "symmetry": "A1g", "relative_intensity": null, "raman_active": true, "kinetic_energy": "F 100%", "motion": "stretches Al–F"}, {"frequency_cm-1": 418, "symmetry": "Eg", "relative_intensity": null, "raman_active": true, "kinetic_energy": "F 99%", "motion": "stretches Al–F"}, {"frequency_cm-1": 436, "symmetry": "Eg", "relative_intensity": null, "raman_active": true, "kinetic_energy": "F 99%", "motion": "stretches Al–F"}, {"frequency_cm-1": 448, "symmetry": "A2g", "relative_intensity": null, "raman_active": false, "kinetic_energy": "F 97%", "motion": "stretches Al–F"}, {"frequency_cm-1": 456, "symmetry": "B1g", "relative_intensity": null, "raman_active": true, "kinetic_energy": "F 100%", "motion": "stretches Al–F"}, {"frequency_cm-1": 462, "symmetry": "B2g", "relative_intensity": null, "raman_active": true, "kinetic_energy": "F 99%", "motion": "stretches Al–F"}, {"frequency_cm-1": 529, "symmetry": "A1g", "relative_intensity": null, "raman_active": true, "kinetic_energy": "F 100%", "motion": "stretches Al–F"}, {"frequency_cm-1": 536, "symmetry": "A2g", "relative_intensity": null, "raman_active": false, "kinetic_energy": "F 96%", "motion": "stretches Al–F"}, {"frequency_cm-1": 581, "symmetry": "Eu (⊥ c)", "relative_intensity": 20, "raman_active": false, "kinetic_energy": "Al 71%, F 29%", "motion": "stretches Al–F"}, {"frequency_cm-1": 587, "symmetry": "Eu (⊥ c)", "relative_intensity": 27, "raman_active": false, "kinetic_energy": "Al 72%, F 27%", "motion": "stretches Al–F"}, {"frequency_cm-1": 597, "symmetry": "B1u", "relative_intensity": null, "raman_active": false, "kinetic_energy": "Al 58%, F 42%", "motion": "stretches Al–F"}, {"frequency_cm-1": 597, "symmetry": "B1g", "relative_intensity": null, "raman_active": true, "kinetic_energy": "F 100%", "motion": "stretches Al–F"}, {"frequency_cm-1": 602, "symmetry": "A1u", "relative_intensity": null, "raman_active": false, "kinetic_energy": "Al 59%, F 41%", "motion": "stretches Al–F"}, {"frequency_cm-1": 602, "symmetry": "B2g", "relative_intensity": null, "raman_active": true, "kinetic_energy": "F 99%", "motion": "stretches Al–F"}, {"frequency_cm-1": 609, "symmetry": "A2u (∥ c)", "relative_intensity": 100, "raman_active": false, "kinetic_energy": "Al 62%, F 37%", "motion": "stretches Al–F"}, {"frequency_cm-1": 619, "symmetry": "B2u", "relative_intensity": null, "raman_active": false, "kinetic_energy": "Al 61%, F 38%", "motion": "stretches Al–F"}, {"frequency_cm-1": 624, "symmetry": "Eu (⊥ c)", "relative_intensity": 17, "raman_active": false, "kinetic_energy": "Al 60%, F 39%", "motion": "stretches Al–F"}, {"frequency_cm-1": 630, "symmetry": "A2u (∥ c)", "relative_intensity": 0, "raman_active": false, "kinetic_energy": "Al 55%, F 44%", "motion": "stretches Al–F"}, {"frequency_cm-1": 635, "symmetry": "Eu (⊥ c)", "relative_intensity": 11, "raman_active": false, "kinetic_energy": "F 53%, Al 47%", "motion": "stretches Al–F"}, {"frequency_cm-1": 647, "symmetry": "A1g", "relative_intensity": null, "raman_active": true, "kinetic_energy": "F 100%", "motion": "stretches Al–F"}, {"frequency_cm-1": 648, "symmetry": "A2g", "relative_intensity": null, "raman_active": false, "kinetic_energy": "F 100%", "motion": "stretches Al–F"}, {"frequency_cm-1": 652, "symmetry": "Eu (⊥ c)", "relative_intensity": 85, "raman_active": false, "kinetic_energy": "F 63%, Al 37%", "motion": "stretches Al–F"}, {"frequency_cm-1": 658, "symmetry": "Eu (⊥ c)", "relative_intensity": 0, "raman_active": false, "kinetic_energy": "F 51%, Al 49%", "motion": "stretches Al–F"}, {"frequency_cm-1": 717, "symmetry": "A1u", "relative_intensity": null, "raman_active": false, "kinetic_energy": "Al 62%, F 38%", "motion": "stretches Al–F"}]}}, "ground_state": {"method": "r²SCAN", "program": "dft", "energy_above_hull_meV_per_atom": 0, "magnetic_order": "none"}, "notes_on_the_results": {"notes": ["The second strongest line, at 652 cm⁻¹, is 85% as strong as the strongest, so a small error could make them change places. No line or strength counts as a value, since the structure is unstable.", "The Born charges, as means over directions and each element's atoms, are 1.08 for Na, 2.77 for Al and −0.98 for F. A line's dipole needn't follow from the mean Born charges, since their principal values run from −1.52 to −0.73 for F.", "An imaginary frequency means that in r²SCAN the crystal would distort along that vibration. Moving the atoms along the vibration at 31i cm⁻¹ would lower the space group to C2/c or P2_1/c, or further, depending on how its components are combined."]}, "run_times": {"this_property": ["r²SCAN DFPT Γ-point phonons, permittivity and Born charges with their ground state (44 atoms, 36 k-points): 27 min on 16 vCPUs (Intel Xeon)."]}}